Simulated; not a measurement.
{"material": "amorphous Ge₂₆Ag₇Se₄₅Te₂₂", "nominal_atomic_percent": {"Ag": 7.0, "Ge": 26.0, "Se": 45.0, "Te": 22.0}, "how_its_cells_were_made": "The learned potential PET-MAD-S 1.6 cooled 6 melts of about 100 atoms (starting temperature 1000 to 1100 K) at 7.5 to 8.3 K/ps, under 1 GPa and with its pressure corrected to DFT's, to 45% of their starting temperature, and then to 300 K in a few ps. VASP, in r²SCAN+rVV10 without spin, then relaxed each glass's atoms and volume at 0 K. The melts were cooled under a load, which was chosen to bring six trial glasses near their measured densities. So fast a quench leaves more disorder than a real glass has, and the composition may really crystallise or unmix.", "cell": "Number 2 of 6. One cell's values scatter about the glass's.", "atoms_in_the_cell": {"Ag": 8, "Ge": 26, "Se": 45, "Te": 22}, "structure": {"method": "A learned potential's quench, last relaxed in r²SCAN+rVV10 by our DFT code.", "cubic_cell_side_angstrom": 14.404, "positions_angstrom": {"Ag": [[0.92, 11.38, 5.06], [1.05, 6.33, 10.63], [0.37, 2.54, 8.87], [10.43, 11.29, 0.58], [12.33, 13.73, 0.57], [7.08, 9.81, 2.95], [5.43, 1.21, 2.85], [6.72, 12.43, 4.2]], "Ge": [[9.74, 2.7, 2.57], [5.55, 12.84, 8.88], [12.93, 12.29, 12.06], [8.47, 7.66, 7.96], [13.86, 8.05, 7.26], [6.23, 12.61, 0.5], [2.77, 2.51, 0.34], [4.88, 3.9, 5.8], [8.18, 6.35, 11.45], [0.05, 3.74, 2.92], [12.26, 9.93, 4.37], [13.24, 0.81, 5.91], [10.33, 12.67, 10.42], [3.04, 6.58, 2.29], [6.84, 13.33, 10.99], [3.78, 9.53, 9.15], [2.46, 9.46, 12.66], [4.0, 14.32, 6.35], [5.17, 5.92, 9.01], [9.59, 5.92, 2.44], [6.25, 5.67, 3.48], [10.13, 1.29, 7.93], [9.65, 4.1, 9.07], [4.79, 0.91, 12.26], [9.82, 8.9, 13.75], [4.37, 9.52, 0.76]], "Se": [[0.46, 8.35, 12.28], [5.15, 12.72, 12.65], [11.91, 8.1, 5.89], [11.75, 1.27, 2.22], [14.25, 9.87, 3.23], [4.15, 6.02, 4.67], [10.92, 1.38, 5.69], [4.04, 8.9, 2.98], [2.41, 3.61, 2.43], [11.57, 2.64, 9.24], [9.85, 4.67, 11.34], [8.11, 2.51, 8.18], [9.82, 5.78, 7.38], [0.55, 13.43, 11.46], [4.17, 7.96, 13.38], [0.25, 2.57, 5.05], [8.47, 11.65, 11.45], [13.08, 2.9, 1.11], [10.62, 4.4, 3.98], [11.54, 7.89, 12.28], [6.32, 13.79, 6.75], [12.0, 11.0, 10.24], [3.82, 1.94, 4.98], [3.58, 7.33, 10.11], [8.01, 7.29, 3.63], [1.76, 0.34, 0.42], [13.44, 13.38, 4.37], [9.49, 13.43, 8.35], [7.13, 4.02, 5.0], [8.05, 1.33, 3.7], [2.58, 10.96, 0.12], [4.18, 3.91, 8.09], [2.59, 10.88, 10.69], [0.39, 10.27, 7.61], [10.24, 9.84, 2.98], [6.79, 10.12, 5.5], [14.06, 0.24, 7.99], [5.95, 10.48, 9.01], [6.69, 10.22, 0.44], [8.56, 8.32, 10.22], [11.35, 14.17, 11.93], [6.42, 4.9, 10.74], [7.24, 1.13, 11.61], [8.02, 7.11, 13.66], [2.69, 13.26, 4.72]], "Te": [[13.12, 11.21, 14.4], [11.62, 12.1, 5.67], [6.05, 7.34, 7.07], [13.72, 4.67, 7.29], [14.0, 6.25, 3.21], [14.34, 0.85, 13.13], [4.56, 13.01, 2.61], [5.3, 5.61, 1.11], [3.13, 13.84, 8.76], [1.7, 4.33, 13.22], [13.01, 6.58, 9.28], [5.34, 2.16, 0.17], [9.01, 9.92, 6.71], [2.71, 9.62, 6.73], [1.44, 6.48, 6.69], [8.76, 13.49, 0.31], [0.32, 7.13, 0.55], [8.84, 4.2, 0.63], [11.2, 7.84, 1.5], [12.43, 6.01, 13.73], [9.14, 13.46, 3.08], [2.15, 3.76, 10.55]]}}, "density": {"method": "The volume that VASP's r²SCAN+rVV10 gave after the learned potential's quench.", "known_error": "It was about 4% under the measured density in 32 chalcogenide glasses and films.", "g_per_cm3": 5.06}, "thermal_conductivity": {"method": "Calculated by the harmonic theory of Allen and Feldman, in r²SCAN+rVV10 without spin, by our plane-wave PAW DFT code. That relaxed the cell's atoms again at its volume, to 0.003 eV/Å, and found its force constants by perturbation theory, at 420 eV and Γ. They were interpolated to 4×4×4 wavevectors, with the long-ranged forces of the Born charges. A mode's diffusivity sums its couplings to the others by the heat flux, and we gave that sum's delta function a Gaussian's standard deviation of 0.36 meV, which is four spacings of the lower half of the modes. The modes have Bose–Einstein statistics, and the structure is frozen at every temperature. Anharmonicity, the long free paths of sound waves, any electrons' heat and a film's interfaces are left out.", "known_error": "It usually reads low, and it failed its check on changes. For about 35 chalcogenide glasses and films at room temperature, it gave a median of about 0.75 of the measured value, and 0.6 to 1.15 for eight in ten. Most bulk selenides read about 0.7, as did Ge₂Sb₂Te₅, the best-measured film, while one laboratory's films and two Te-rich glasses mostly read high. It followed the changes among bulk Ge–Ga–Se glasses, but among like tellurides it did worse than assuming none. Other temperatures are unchecked, and many such glasses soften or crystallise below 600 K.", "at_300_k_w_per_m_k": 0.148, "along_x_y_and_z_at_300_k_w_per_m_k": [0.139, 0.153, 0.152], "by_temperature_w_per_m_k": {"100 K": 0.135, "150 K": 0.143, "200 K": 0.146, "250 K": 0.147, "300 K": 0.148, "400 K": 0.149, "500 K": 0.15, "600 K": 0.15}}, "dielectric_response": {"method": "Perturbation theory in r²SCAN+rVV10 by our DFT code, on one shifted k-point, with the ions' part from the harmonic modes at Γ. One soft mode can dominate that part in a cell.", "known_error": "These weren't checked against measurements, and defect levels in a quenched cell's gap can inflate them. In 99 chalcogenide cells the electronic constant was a median 6% above that of a method in VASP, and the static one 9%.", "electronic_dielectric_constant": 10.2, "static_dielectric_constant": 15.1, "mean_born_charges_e": {"Ag": 0.9, "Ge": 2.44, "Se": -1.5, "Te": -0.15}}, "run_times": ["r²SCAN+rVV10 relaxation, perturbation theory with a field and Allen–Feldman sums in our DFT code (101 atoms): 6,030 s on 16 vCPUs (AMD EPYC)."]}